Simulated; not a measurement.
{"formula": "CaYRh2Ga", "space_group": "Imm2", "property": "surface energy and work function", "of": {"face": "(1 0 1)", "terminations": ["half a plane of Ga, with Y at 0.72 Å beneath it as cut", "half a plane of Ga, with Ca at 0.73 Å beneath it as cut"]}, "method": {"name": "r²SCAN on a slab", "program": "dft", "known_error": "In our r²SCAN tests, work functions were 0.2 eV too low on average and up to 0.7 (37 faces of 16 crystals), and five elements' mean surface energies within 21% of measurement; compounds' are untested."}, "notes": ["The surface stress is rough: in our test on one face of a metal, it went from 0.8 to 1.9 N/m with the mesh and the thickness.", "The cut leaves half of one plane on each side, and a face that ends in a whole plane can have very different values.", "The slab's two sides differ, so its energy and stress are their means, and any pair of numbers is in the order of the terminations.", "The slab is bare and stoichiometric. A learned potential (PET-OMat) chose its cut and starting positions, from which r²SCAN relaxed it, with its middle held. A reconstruction may have been missed, and no other thickness was tried."], "structure": {"cell": {"a": 4.026, "b": 5.831, "c": 8.553}, "sites": [["Ca", "2a", 0, 0, 0], ["Y", "2a", 0, 0, 0.3978], ["Rh", "4d", 0, 0.2568, 0.7052], ["Ga", "2b", 0, 0.5, 0.2007]], "relaxed_in": "r²SCAN", "starting_structure": "a calculated one from the Open Quantum Materials Database", "slab": {"atoms": 40, "thickness_A": 14.6, "surface_cell": {"a": 5.83, "b": 9.45, "gamma": 90.0}}}, "values": {"mean_surface_energy_J_per_m2": 1.33, "work_function_eV": [3.27, 2.96], "mean_tensile_surface_stress_averaged_over_directions_N_per_m": 2.0, "outer_atoms_move_out_from_slab_middle_A": [{"Ga": -0.2}, {"Ga": -0.22}]}, "ground_state": {"method": "r²SCAN", "program": "dft", "energy_above_hull_meV_per_atom": 16, "magnetic_order": "none"}, "notes_on_the_results": {"notes": ["The cut breaks 10.9 Ca–Y (3.40 to 3.65 Å), 7.3 Ca–Ga (3.26 to 3.38 Å), 7.3 Ca–Rh (3.02 Å), 7.3 Rh–Ga (2.51 Å), 7.3 Y–Ga (3.28 to 3.37 Å) and 7.3 Y–Rh (2.96 Å) bonds per nm², for the two new faces together.", "Another cut of this face gives 1.33 J/m², as the mean of its two sides."]}, "run_times": {"this_property": ["The learned potential PET-OMat, first guess at the structure, which DFT may not use (5 atoms): 8 s on 4 vCPUs (AMD EPYC).", "The learned potential PET-OMat, screening and relaxations of candidate slabs, 3 runs (at most 112 atoms): from 34 s (1 face) to 1.8 min (12 faces) on 16 vCPUs, summing to 2.9 min.", "r²SCAN relaxation in a fixed cell, 5 runs (cell with vacuum): from 23 s (15 atoms, 81 k-points, 4 steps) to 75 s (40 atoms, 28 k-points, 5 steps) on 16 vCPUs (AMD EPYC), summing to 3.2 min.", "r²SCAN single point, 7 runs: from 13 s (5 atoms, 14×14×14 k-mesh) to 85 s (40 atoms, 60 k-points, cell with vacuum) on 16 vCPUs, summing to 4.3 min.", "r²SCAN single point, 2 runs (5 atoms): 44 s (1,800 k-points) and 90 s (2,240 k-points) on 4 vCPUs (AMD EPYC).", "Together these used 2.9 vCPU-hours.", "These runs were for 5 cuts of its faces together."]}}